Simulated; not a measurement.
{"formula": "C13H13ClN4O", "space_group": "P-1", "property": "Bader charges", "method": {"name": "r²SCAN+rVV10, with Bader's analysis of the density", "program": "our DFT code", "known_error": "In our tests on over 100 crystals, our DFT code's and VASP's mean charges of an element differed by 0.01 e in the median, and by about 0.3 e at most, in perchlorates, where our DFT code's match a calculation with all the electrons."}, "notes": ["Sites are numbered by element in the order of the structure's list, and are given only where an element's atoms differ by 0.05 e or more.", "A Bader charge is not an oxidation state: in a salt it's usually smaller, and in an alloy it also counts how the atoms share the space.", "Our own script averages the atoms' charges, and gives any maximum of the density on a bond between two like atoms of a non-metal or metalloid to those atoms.", "The remaining notes are on the crystal's structure and ground state.", "In a crystal of molecules, the gap in r²SCAN+rVV10 was typically 35 to 45% narrower than by G₀W₀ in our tests."], "structure": {"cell": {"a": 8.044, "b": 8.755, "c": 9.086, "alpha": 82.39, "beta": 82.4, "gamma": 73.92}, "sites": [["C", "2i", 0.0035, 0.0148, 0.1867], ["C", "2i", 0.0525, 0.2234, 0.6645], ["C", "2i", 0.0667, 0.371, 0.6945], ["C", "2i", 0.0877, 0.2413, 0.0961], ["C", "2i", 0.1426, 0.1555, 0.5369], ["C", "2i", 0.1766, 0.9, 0.8247], ["C", "2i", 0.175, 0.4474, 0.5996], ["C", "2i", 0.2003, 0.7351, 0.8606], ["C", "2i", 0.2421, 0.7722, 0.2161], ["C", "2i", 0.2527, 0.2318, 0.4431], ["C", "2i", 0.2694, 0.3776, 0.4749], ["C", "2i", 0.3101, 0.9814, 0.8319], ["C", "2i", 0.3412, 0.7816, 0.3441], ["H", "2i", -0.0034, 0.4243, 0.7933], ["H", "2i", 0.1294, 0.0414, 0.5134], ["H", "2i", 0.1855, 0.4254, -0.0001], ["H", "2i", 0.1857, 0.5617, 0.6244], ["H", "2i", 0.2478, 0.6482, 0.2043], ["H", "2i", 0.2791, 0.7433, 0.4518], ["H", "2i", 0.2628, 0.1123, 0.8255], ["H", "2i", 0.2987, 0.8235, 0.1126], ["H", "2i", 0.3245, 0.1779, 0.345], ["H", "2i", 0.3401, 0.2443, 0.0535], ["H", "2i", 0.3513, 0.903, 0.345], ["H", "2i", 0.3562, 0.4365, 0.4027], ["H", "2i", 0.473, 0.7038, 0.3299], ["O", "2i", 0.4625, 0.9184, 0.8516], ["N", "2i", 0.0556, 0.8568, 0.2355], ["N", "2i", 0.0776, 0.6618, 0.9017], ["N", "2i", 0.1306, 0.0864, 0.1447], ["N", "2i", 0.2156, 0.31, 0.0453], ["Cl", "2i", 0.4082, 0.6062, 0.8531]], "relaxed_in": "r²SCAN+rVV10", "starting_structure": "a measured one from the Crystallography Open Database"}, "values": {"mean_charges_e": {"C": 0.39, "H": 0.12, "O": -1.2, "N": -1.3, "Cl": -0.22}, "charges_of_unlike_sites_e": {"C1": 1.12, "C2": 0.33, "C3": -0.02, "C4": 1.7, "C5": -0.04, "C6": 0.0, "C7": -0.02, "C8": 0.73, "C9": 0.35, "C10": -0.03, "C11": -0.03, "C12": 1.02, "C13": -0.02, "H1": 0.07, "H2": 0.05, "H3": 0.49, "H4": 0.05, "H5": 0.02, "H6": 0.0, "H7": 0.06, "H8": 0.07, "H9": 0.1, "H10": 0.5, "H11": 0.04, "H12": 0.05, "H13": 0.03}, "mean_basin_volumes_Å3": {"C": 9.2, "H": 5.8, "O": 17.8, "N": 14.1, "Cl": 28.2}}, "ground_state": {"method": "r²SCAN+rVV10", "program": "our DFT code", "energy_above_hull_meV_per_atom": 241, "magnetic_order": "none"}, "run_times": {"this_property": ["Our DFT code, r²SCAN+rVV10 single point with Bader charges (64 atoms, 80 k-points): 46 s on 16 vCPUs (AMD EPYC)."]}}